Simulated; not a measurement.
{"formula": "K6SI2Cl2", "space_group": "C2/m", "property": "refractive index and optical absorption", "method": {"name": "r²SCAN+rVV10 by independent particles, moved to HSE06's gap, without excitons, local fields, phonons or spin–orbit coupling", "program": "dft", "known_error": "In our tests on 54 crystals with direct gaps over 1.2 eV, it missed the refractive index measured below the gap by 3% on average, while Abbe numbers were about a quarter too high, and absorption near the edge was often only half the measured."}, "notes": ["If p, d or f levels of I form a band edge, spin–orbit coupling mixes them, which can brighten a weak or forbidden transition, though not one that parity forbids, and can shrink the spread between polarisations.", "The onsets share the error of HSE06's gap. In our tests on 150 semiconductors to which it gave 1 to 4 eV, HSE06 missed the measured gap by 0.3 eV on average, and was up to about 1 eV too narrow in ionic ones.", "The remaining notes are on the crystal's structure and ground state.", "The gap in r²SCAN+rVV10 is typically 20 to 30% too narrow, by our tests."], "values": {"refractive_index_at_long_wavelengths": 1.62, "electronic_permittivity": 2.63, "refractive_index_at_589_nm": 1.66, "refractive_index_at_589_nm_by_polarisation": {"along b": 1.65, "at 30° from a": 1.66, "at 50° from c": 1.68}, "birefringence_at_long_wavelengths": 0.013, "birefringence_at_589_nm": 0.022, "abbe_number": 19, "onset_of_direct_absorption_at_1_per_μm_eV": 3.1, "onset_above_band_gap_eV": 0.11, "onset_of_direct_absorption_at_10_per_μm_eV": 4.88, "direct_absorption_at_589_nm_per_μm": 0, "efficiency_of_an_ideal_solar_cell_0.5_μm_thick_by_direct_absorption_percent": 3.5}, "structure": {"cell": {"a": 8.011, "b": 13.765, "c": 8.422, "beta": 109.24}, "sites": [["K", "4i", 0.2391, 0, 0.7908], ["K", "8j", 0.2223, 0.1674, 0.2006], ["S", "2a", 0, 0, 0], ["I", "4h", 0, 0.1747, 0.5], ["Cl", "4g", 0, 0.34, 0]], "relaxed_in": "r²SCAN+rVV10", "starting_structure": "a calculated one from the Alexandria database"}, "ground_state": {"method": "r²SCAN+rVV10", "program": "dft", "energy_above_hull_meV_per_atom": 59, "magnetic_order": "none"}, "notes_on_the_results": {"notes": ["Every transition is moved up by 0.72 eV, which makes the least direct gap 2.98 eV, as in HSE06. That is also its band gap.", "The transition across r²SCAN+rVV10's least direct gap, at Γ, is weak: its Kane energy 2|p|²/m is 0.30 eV, as a mean over polarisations. The first transition at that point whose mean Kane energy is 1 eV or more lies 1.88 eV higher.", "Some polarisation reaches 1 per μm at 3.01 eV, and at 3.16 eV all of them do, a spread of 0.15 eV. The first polarisation lies at 6° from c and the last along b, 90° apart.", "Up to 10 eV, the mean ε₂, smoothed by 0.1 eV, has peaks of 0.50 at 3.7 eV, 1.4 at 5.8 eV, 3.0 at 7.9 eV and 3.4 at 9.5 eV.", "Sunlight (AM1.5G) offers 2.0 mA/cm² above the band gap of 2.98 eV, of which a film 500 nm thick on a mirror, with no reflection at its front, absorbs 1.4. With only the radiative loss of a perfect absorber with that gap, a film's efficiency would be 3.5%."]}, "run_times": {"this_property": ["HSE06 single point with band energies (11 atoms, 3×3×3 k-mesh, bands at 5 k-points): 27 s on 16 vCPUs (Intel Xeon).", "r²SCAN+rVV10 single point with independent-particle optics (11 atoms, 36 k-points, 128 bands, k·p interpolation between the k-points): 70 s on 4 vCPUs (Intel Xeon).", "r²SCAN+rVV10 single point with independent-particle optics (11 atoms, 36 k-points, 1 k-point for the optics, 25 empty bands): 54 s on 4 vCPUs (Intel Xeon).", "Together these used 15 vCPU-minutes."]}}